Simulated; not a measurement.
{"formula": "Ni5Cu2Ga", "space_group": "I4/mmm", "property": "magnetic ground state among collinear orders", "method": {"name": "r²SCAN", "program": "dft", "known_error": "On metals of V to Ni other than oxides and halides in our tests, it told rightly whether a magnet has a net moment or is an antiferromagnet in 82 of 96, made strong magnets' net moments 14% too large on average, and gave moments to 13 of 22 that have no magnetic order. Its competing phases and elements may have used any of our builds. Put on one zero, their energies agreed within 0.13 meV per atom in nine of ten, but about one magnetic run in fifty ended in another state."}, "notes": ["The moments are spins alone, and a site's is that within a sphere whose radius is about 0.4 of its atom's shortest bond.", "A label such as Ni1 counts that element's sites, in the structure's order.", "Moments that are too large can reverse the polarisation's sign, as they do in iron.", "In our tests r²SCAN made most magnetic metals' net moments too large, a few by over half. A weak moment can be several times too large, and even a large one may not be real."], "caution": "Some of these results are doubtful; see the notes after them.", "structure": {"cell": {"a": 3.582, "c": 13.718}, "sites": [["Ni", "2a", 0, 0, 0], ["Ni", "8g", 0, 0.5, 0.1241], ["Cu", "4e", 0, 0, 0.2495], ["Ga", "2b", 0, 0, 0.5]], "relaxed_in": "r²SCAN", "starting_structure": "a calculated one from the Alexandria database"}, "values": {"magnetic_order": "ferromagnetic", "kind_of_order_is_decided_in_this_method": false, "net_moment_μB_per_formula_unit": 1.73, "magnetisation_T": 0.23, "site_moments_μB": {"Ni1": 0.57, "Ni2": 0.35}, "spin_polarisation_at_fermi_level_percent": -29, "list_of_orders": [{"order": "parallel spins", "energy_meV_per_magnetic_atom": 0}, {"order": "spins opposed in all of the Ni2–Ni2 pairs at 3.45 Å and none of the Ni1–Ni1 pairs at 3.58 Å", "energy_meV_per_magnetic_atom": 3.2}, {"order": "spins opposed in half of the Ni1–Ni1 pairs at 3.58 Å (0.3 μB on only 3/5 of the Ni)", "energy_meV_per_magnetic_atom": 23}]}, "ground_state": {"method": "r²SCAN", "program": "dft", "energy_above_hull_meV_per_atom": 29}, "notes_on_the_results": {"notes": ["By their coarse meshes of k-points, the list's energies can be several meV off.", "The polarisation is averaged over about 0.1 eV, and is negative since it favours the minority spin.", "The magnetic order is undecided, since the lowest states are too close to rank with confidence. One of them has opposed spins and no net moment, and the values are for another.", "This is the lowest state found from 16 collinear starts. The list's distances and energies, per Ni, are from rougher runs with fewer k-points, on the structure relaxed from parallel spins. With the two compared states relaxed and with the full k-points, the best other state lies 2.7 meV per Ni higher. The list leaves out further states, from +24 up."]}}